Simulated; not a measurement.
{"formula": "AgPSe", "space_group": "Pnma", "property": "Seebeck coefficient against doping and temperature", "of": {"carriers": "holes"}, "method": {"name": "Boltzmann equation at a constant relaxation time, on HSE06's bands with spin–orbit coupling, as our own script fitted them to its levels and r²SCAN's", "program": "The DFT code and BoltzTraP2 26.3.1", "known_error": "In our tests on five undoped semimetals at 300 K, it had the wrong sign in two, and missed the measured coefficients by 8 to 79 μV/K, while it gave another, Fe₂VAl, a false gap of about 1 eV. In later tests with the DFT code on ScAs and WSi₂, whose bands overlap by over 1 eV, it had the right signs, and missed their small coefficients by up to 7 μV/K. Our only test on a doped crystal whose bands overlap by over 0.1 eV in r²SCAN was Cu₃SbSe₄, which is really a semiconductor, and there it missed measured coefficients by up to 370 μV/K."}, "notes": ["BoltzTraP2 interpolated the bands from 525 k-points that symmetry leaves distinct, and misses further points near the edges by about 3 meV.", "Each mass is that of one parabolic band with as many holes and the same conductivity or Seebeck coefficient. Those are of the holes alone, and count the undoped crystal's own among them.", "The values without an axis are for grains of all orientations side by side.", "While one sign of carrier conducts, the coefficient depends on how the relaxation time changes with energy, and not on its length. The second set of values has scattering in proportion to the density of states, which in doped crystals missed measurements by more, nearly always falling short, and sometimes had the wrong sign.", "Doping only moves the Fermi level in the static crystal's bands, which is crude at 10²¹ per cm³. Phonon drag and polarons are left out, and whether the crystal can be so doped or so heated isn't calculated.", "The remaining notes are on the crystal's structure and ground state.", "r²SCAN puts Cu's and Ag's filled d levels too high, so such a compound's gap is typically 0.6 to 1.1 eV too narrow, and can close."], "caution": "Some of these results are doubtful; see the notes after them.", "structure": {"cell": {"a": 12.416, "b": 3.653, "c": 6.034}, "sites": [["Ag", "4c", 0.1395, 0.25, 0.0974], ["P", "4c", 0.003, 0.25, 0.38], ["Se", "4c", 0.3391, 0.25, 0.274]], "relaxed_in": "r²SCAN", "starting_structure": "a calculated one from the Alexandria database"}, "values": {"net_doping_per_cm3": [1e+18, 1e+19, 1e+20, 1e+21], "seebeck_coefficient_microvolt_per_K": {"300 K": [-28, 76, 70, 29], "600 K": [-53, -26, 99, 48], "900 K": [-53, -42, 53, 62]}, "seebeck_coefficient_with_scattering_by_density_of_states_microvolt_per_K": {"300 K": [85, 97, 33, 2], "600 K": [65, 71, 65, 7], "900 K": [35, 39, 56, 14]}, "seebeck_coefficient_by_axis_microvolt_per_K": {"a": {"300 K": [39, 125, 73, 15], "600 K": [93, 107, 118, 22], "900 K": [114, 117, 125, 32]}, "b": {"300 K": [-38, 69, 70, 32], "600 K": [-76, -48, 96, 54], "900 K": [-77, -66, 39, 68]}, "c": {"300 K": [-2, 90, 62, 9], "600 K": [46, 62, 99, 17], "900 K": [73, 77, 100, 27]}}, "conductivity_over_relaxation_time_1e18_per_ohm_m_s": {"300 K": [1.3, 1.6, 8.3, 47], "600 K": [5.2, 5.2, 8.7, 46], "900 K": [10, 10, 11, 45]}, "conductivity_over_relaxation_time_by_axis_1e18_per_ohm_m_s": {"a": {"300 K": [0.33, 0.42, 3.0, 15], "600 K": [1.2, 1.3, 2.9, 13], "900 K": [2.2, 2.2, 3.3, 12]}, "b": {"300 K": [3.3, 3.8, 19, 120], "600 K": [13, 13, 21, 120], "900 K": [27, 26, 28, 110]}, "c": {"300 K": [0.42, 0.49, 2.7, 11], "600 K": [1.3, 1.3, 2.6, 9.8], "900 K": [2.1, 2.1, 2.8, 9.1]}}, "undoped_seebeck_coefficient_microvolt_per_K": {"300 K": -42, "600 K": -56, "900 K": -55}, "undoped_seebeck_coefficient_with_scattering_by_density_of_states_microvolt_per_K": {"300 K": 81, "600 K": 64, "900 K": 34}, "undoped_seebeck_coefficient_by_axis_microvolt_per_K": {"a": {"300 K": 26, "600 K": 92, "900 K": 114}, "b": {"300 K": -52, "600 K": -79, "900 K": -78}, "c": {"300 K": -15, "600 K": 44, "900 K": 72}}, "undoped_conductivity_over_relaxation_time_1e18_per_ohm_m_s": {"300 K": 1.4, "600 K": 5.2, "900 K": 10}, "undoped_conductivity_over_relaxation_time_by_axis_1e18_per_ohm_m_s": {"a": {"300 K": 0.32, "600 K": 1.2, "900 K": 2.2}, "b": {"300 K": 3.3, "600 K": 13, "900 K": 27}, "c": {"300 K": 0.42, "600 K": 1.3, "900 K": 2.1}}, "undoped_carriers_of_each_sign_per_cm3": {"300 K": 7.2e+18, "600 K": 3.1e+19, "900 K": 6.9e+19}, "fermi_level_below_the_valence_band_top_eV": {"300 K": [0.01, 0.03, 0.15, 0.5], "600 K": [0.03, 0.04, 0.13, 0.49], "900 K": [0.06, 0.06, 0.13, 0.47]}, "conductivity_mass_in_electron_masses": {"300 K": [0.28, 0.29, 0.34, 0.6], "600 K": [0.33, 0.33, 0.36, 0.61], "900 K": [0.38, 0.38, 0.4, 0.63]}, "seebeck_mass_in_electron_masses": {"300 K": [0.46, 0.47, 0.52, 0.96], "600 K": [0.51, 0.51, 0.54, 0.81], "900 K": [0.54, 0.54, 0.55, 0.71]}, "highest_power_factor_over_relaxation_time_1e10_W_per_m_K2_s": {"300 K": 4.4, "600 K": 11, "900 K": 18}, "doping_at_that_power_factor_per_cm3": {"300 K": 2e+20, "600 K": 2e+20, "900 K": 7e+20}, "seebeck_coefficient_at_that_power_factor_microvolt_per_K": {"300 K": 56, "600 K": 89, "900 K": 72}, "with_a_coefficient_of_at_least_100_microvolt_per_K": {"highest_power_factor_over_relaxation_time_1e10_W_per_m_K2_s": {"300 K": 4.2}, "doping_at_that_power_factor_per_cm3": {"300 K": 4e+19}, "seebeck_coefficient_at_that_power_factor_microvolt_per_K": {"300 K": 101}}, "gap_of_these_bands_eV": 0.02}, "ground_state": {"method": "r²SCAN", "program": "dft", "energy_above_hull_meV_per_atom": 62, "magnetic_order": "none"}, "notes_on_the_results": {"notes": ["The bands are r²SCAN's, corrected by a fit to HSE06's own levels at 62 k-points. Near the edges the fit misses a point that is left out of it by about 27 meV, on average.", "The bands have a gap of 0.02 eV, against an overlap of 0.13 eV in r²SCAN with spin–orbit coupling. A narrow gap or an overlap can change much with the method, and these results with it. HSE06 was made self-consistent on a thin k-mesh, which can widen a narrow gap by about 0.05 eV.", "Within 0.3 eV of their top, the valence bands have maxima at Γ (one valley). Near the conduction band's bottom the fit misses one of HSE06's own levels by 72 meV.", "If the real crystal has a gap, even HSE06 may leave it too narrow or closed, since the structure was relaxed without one, which can move the bonds that set it.", "The undoped crystal's own electrons and holes change the coefficient by 10 μV/K or more up to 10¹⁹ per cm³ at 300 K, up to 10²⁰ at 600 K and up to 10²⁰ at 900 K, and the second set's often at heavier doping and lower temperature too. Those values, of which some even have their sign reversed, hang on the gap, and on giving electrons and holes the same relaxation time.", "The undoped values hang on the gap, and the coefficient above all on the assumption that electrons and holes have the same relaxation time. At 300, 600 and 900 K the two sets disagree even in its sign, so the bands alone don't settle it.", "The highest power factor is sought among the dopings of 10¹⁷ to 10²¹ per cm³ that give the coefficient the carriers' own sign, and leave the Fermi level within 0.5 eV of the gap. At 300, 600 and 900 K its coefficient is under 100 μV/K in size, so the carriers' own conduction of heat would leave a poor thermoelectric."]}, "run_times": {"this_property": ["r²SCAN+SOC single point with band energies, 11 runs (12 atoms, 216 k-points): from 22 s (bands at 8 k-points) to 52 s (bands at 86 k-points) on 16 vCPUs (AMD EPYC), summing to 7.5 min.", "Gaussian-process model of a hybrid's correction to the bands, 5 runs: 2 to 3 s each on 4 vCPUs (Intel Xeon), summing to 11 s.", "HSE06+SOC single point with band energies, 5 runs (12 atoms, 18 k-points, light settings): from 53 s (bands at 9 k-points) to 78 s (bands at 12 k-points) on 32 vCPUs (AMD EPYC), summing to 5.5 min.", "BoltzTraP2, band interpolation and Boltzmann transport (12 atoms, 7 bands, 525 irreducible k-points): 17 s on 4 vCPUs (Intel Xeon).", "BoltzTraP2, band interpolation and search for valleys (12 atoms, 7 bands, 525 irreducible k-points): 15 s on 4 vCPUs (Intel Xeon).", "Together these used 5.0 vCPU-hours."]}}